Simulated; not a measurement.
{"material": "amorphous SiO₂/largely crystalline HfO₂ with an oxide layer of 50% Mg and 50% Sc", "family": "dipole layers between amorphous silica and largely crystalline hafnia", "design": {"dopant": "Sc", "codopant": "Mg", "share": 50}, "added_cations_1e14_per_cm2": {"Mg": 3.63, "Sc": 3.63}, "method": "Learned potentials made this structure. NEP89 quenched the two films, and PET-MAD relaxed them, and then, with every mass set to 25 u, melted the middle of the stack at 5000 K, held it at 3200 K for 4.5 ps, cooled it to 1400 K in 9 ps and then to 100 K, and relaxed it. r²SCAN at 500 eV (PAW, Γ point, dipole correction) then relaxed it for up to 12 steps, towards 0.12 eV/Å. Atoms tagged 0 stayed where the potentials put them, and those tagged 2 moved as one body. The undoped stacks' and crystalline oxides' values were calculated beforehand in the DFT code, with the same PAW files. A threshold shift is the vacuum step of a blank, which is the same stack with a layer of HfO₂, less this stack's.", "check_against_measurements": "This method missed its check: for six elements, differences between mean shifts were 0.32 V off, where 0.25 was allowed and predicting no change gives 0.44. That supports a large change's direction, and not its size. The other quantities are unchecked. Measured with Sc alone, in other stacks: −0.05 V for a whole film of its oxide, with fixed charge taken out (Adachi et al., ECS Transactions 11(4), 157, 2007).", "limits": "There is no silicon channel, gate metal or fixed charge, and the layer was put at the interface by hand. The potentials have no explicit long-range electrostatics. PET-MAD's energies favour large dipoles more than r²SCAN's do, so it probably exaggerates differences between layers. The slab's free faces can set its gap. The melt's height is fixed by an assumed volume for each oxide, which the added thickness mostly repeats.", "note": "This is one small glass. Its step scatters from glass to glass by 0.6 to 1.2 V, depending on the layer, so only the mean of many is a prediction. A state's shares are as the DFT code divides it among the atoms, and another division would give other shares.", "zero_of_the_shifts": "The blank only adds HfO₂ to HfO₂, which should shift nothing, yet its vacuum step lies 0.26 ± 0.05 V from that of the stack with no layer, for an unknown cause. So the zero of these shifts is unsure by about that much, and those from the blank were mostly more negative than the measured ones.", "threshold_shift_of_all_cells_V": {"mean": -0.277, "standard_error": 0.072, "cells": 128, "mean_from_the_stack_with_no_layer": -0.012}, "r2SCAN": {"vacuum_step_hafnia_less_silica_eV": -1.342, "slab_gap_eV": 3.576, "highest_filled_state_shares": {"Si": 0.0, "O": 0.95, "Hf": 0.04, "Mg": 0.01, "Sc": 0.0}, "lowest_empty_state_shares": {"Si": 0.01, "O": 0.45, "Hf": 0.2, "Mg": 0.04, "Sc": 0.29}, "threshold_shift_V": 0.075, "largest_force_left_eV_per_angstrom": 0.083, "dopants": {"Mg": {"effective_coordination_number": 4.27, "oxygen_bond_angstrom": 2.011, "share_of_its_oxygens_on_Si": 0.38, "share_of_its_oxygens_on_Hf": 0.69}, "Sc": {"effective_coordination_number": 4.47, "oxygen_bond_angstrom": 2.059, "share_of_its_oxygens_on_Si": 0.53, "share_of_its_oxygens_on_Hf": 0.53}}, "Si_O_Si_bridges": 42, "oxygens_on_one_Si": 12, "O_O_bonds": 0}, "structure_from_the_learned_potentials": {"cell_angstrom": [10.5, 10.5, 28.0], "elements": "Si O Si O O O O O O Si O O Si O O O Si O O O Si O O O Si O O O O O Si O Si Si Si Si Si Si O O O O O Si Si O O O Si O O Si O Si Si O O Si O Si O O O O Si O O O O O Si O O O O Hf O O O O Hf O O Hf O Hf Hf O O O O O Hf O Hf O Hf O Hf Hf Hf O Hf O Hf O Hf O Hf O O Hf O O Hf O Hf O O O O O O Hf Hf Hf Hf O O O O Hf O O O O O O O O O Hf O O O Mg O O O O O Mg Sc Mg Sc O Sc Sc O Mg O O", "tags": "110101100111101110000000111110101111000111001001001010011001101110010001122221121222121211112112111212122211222112112211121112211222222211112212111111111111111111", "positions_angstrom": [[3.559, 7.51, 13.274], [0.145, 7.856, 11.817], [9.562, 9.841, 6.363], [0.558, 5.551, 10.672], [8.583, 8.67, 5.755], [1.503, 4.182, 13.319], [1.52, 10.36, 12.696], [3.155, 3.699, 7.918], [9.185, 4.072, 5.659], [4.099, 5.335, 11.303], [1.972, 0.028, 10.029], [4.493, 8.71, 12.71], [8.074, 7.315, 9.283], [2.905, 9.26, 7.651], [4.033, 8.943, 10.038], [6.204, 3.558, 9.939], [2.584, 9.176, 9.28], [1.441, 1.63, 7.354], [7.373, 2.01, 5.838], [2.531, 6.176, 7.368], [7.741, 3.559, 6.29], [5.068, 5.57, 7.648], [2.299, 7.861, 5.428], [6.284, 1.317, 8.11], [0.533, 7.819, 13.375], [1.215, 2.974, 9.618], [9.682, 7.386, 9.297], [6.614, 8.904, 15.806], [8.624, 10.338, 11.729], [8.574, 0.166, 7.38], [7.475, 9.166, 11.733], [7.752, 3.458, 7.945], [4.636, 9.646, 11.359], [7.003, 2.495, 8.998], [6.896, 4.916, 10.564], [8.337, 1.488, 11.511], [7.122, 0.737, 6.853], [2.515, 6.272, 5.751], [0.587, 4.054, 7.374], [3.894, 0.525, 11.688], [7.187, 2.095, 12.485], [3.548, 5.425, 9.801], [2.121, 0.061, 5.45], [1.067, 1.28, 5.785], [2.776, 3.22, 13.059], [4.037, 5.784, 5.274], [10.129, 0.573, 5.451], [1.657, 7.907, 9.664], [3.575, 5.255, 8.203], [0.416, 9.106, 6.875], [9.776, 2.078, 11.929], [7.108, 8.424, 6.454], [2.421, 4.716, 15.868], [5.492, 5.781, 6.088], [1.964, 9.177, 6.325], [5.68, 5.694, 11.334], [6.184, 10.011, 11.241], [1.657, 3.068, 8.09], [7.347, 8.009, 8.014], [2.276, 0.645, 11.531], [7.513, 5.808, 9.375], [6.373, 9.893, 6.295], [3.284, 6.471, 12.11], [2.074, 2.234, 11.904], [0.412, 7.1, 10.349], [0.985, 2.749, 5.076], [1.237, 5.369, 5.203], [8.042, 1.722, 9.954], [6.233, 7.219, 5.822], [6.572, 4.59, 5.762], [0.334, 4.105, 5.773], [7.66, 7.992, 10.693], [9.091, 8.631, 17.445], [2.314, 8.264, 21.104], [0.551, 3.33, 22.919], [4.063, 7.15, 21.39], [5.809, 5.744, 20.904], [2.549, 2.956, 18.011], [4.129, 1.608, 19.376], [7.567, 0.523, 22.855], [5.923, 1.01, 18.723], [4.059, 3.334, 22.917], [0.558, 0.521, 22.861], [4.057, 1.899, 21.392], [10.314, 3.386, 16.666], [0.563, 7.147, 21.397], [9.498, 2.986, 18.493], [7.555, 3.333, 22.914], [7.454, 2.97, 15.447], [7.088, 5.383, 14.528], [0.57, 7.196, 19.286], [8.031, 4.632, 11.679], [9.306, 4.483, 22.492], [10.103, 6.083, 16.71], [9.413, 1.921, 15.501], [2.302, 0.487, 20.907], [9.528, 6.079, 18.659], [0.566, 1.119, 14.832], [9.411, 10.303, 18.806], [2.305, 4.482, 22.492], [2.109, 8.22, 18.296], [5.807, 3.015, 21.097], [3.614, 2.58, 16.366], [4.056, 5.774, 22.858], [0.553, 1.897, 21.39], [4.069, 8.582, 22.918], [6.867, 4.574, 16.474], [0.106, 6.509, 14.211], [5.808, 4.484, 22.486], [7.563, 8.583, 22.916], [5.814, 8.267, 21.095], [7.806, 3.751, 13.472], [4.941, 4.214, 16.677], [9.306, 5.743, 20.911], [7.156, 8.208, 17.652], [8.537, 0.663, 14.316], [9.316, 9.735, 22.488], [9.317, 8.265, 21.103], [8.129, 4.503, 18.033], [0.388, 1.683, 19.283], [1.637, 8.5, 16.399], [0.568, 8.58, 22.924], [4.352, 6.933, 14.576], [2.334, 0.877, 18.653], [0.526, 4.795, 15.242], [7.558, 1.899, 21.386], [5.816, 9.732, 22.487], [7.748, 7.026, 19.179], [3.454, 9.582, 18.638], [5.811, 0.49, 20.904], [7.554, 5.775, 22.864], [7.563, 7.15, 21.391], [4.06, 0.523, 22.86], [2.304, 3.011, 21.107], [9.312, 0.49, 20.9], [2.3, 5.739, 20.908], [7.117, 9.865, 18.7], [7.631, 1.98, 19.244], [6.178, 6.567, 16.687], [9.609, 3.657, 14.192], [0.557, 5.772, 22.869], [2.315, 9.732, 22.492], [0.8, 9.811, 18.692], [9.305, 3.017, 21.098], [3.917, 3.977, 12.158], [10.133, 0.251, 13.171], [5.304, 1.551, 16.952], [9.177, 1.104, 17.355], [0.184, 4.471, 19.076], [7.231, 8.62, 13.238], [3.407, 2.48, 14.334], [2.158, 4.664, 19.055], [0.515, 3.656, 11.27], [10.288, 7.898, 15.983], [1.783, 10.138, 15.031], [2.138, 8.084, 13.738], [6.361, 7.286, 14.627], [3.88, 5.909, 16.443], [2.607, 0.755, 16.586], [7.017, 10.184, 14.483], [3.108, 6.4, 18.187], [10.377, 9.012, 14.276]]}, "structure_after_r2SCAN": {"cell_angstrom": [10.5, 10.5, 28.0], "elements": "Si O Si O O O O O O Si O O Si O O O Si O O O Si O O O Si O O O O O Si O Si Si Si Si Si Si O O O O O Si Si O O O Si O O Si O Si Si O O Si O Si O O O O Si O O O O O Si O O O O Hf O O O O Hf O O Hf O Hf Hf O O O O O Hf O Hf O Hf O Hf Hf Hf O Hf O Hf O Hf O Hf O O Hf O O Hf O Hf O O O O O O Hf Hf Hf Hf O O O O Hf O O O O O O O O O Hf O O O Mg O O O O O Mg Sc Mg Sc O Sc Sc O Mg O O", "tags": "110101100111101110000000111110101111000111001001001010011001101110010001122221121222121211112112111212122211222112112211121112211222222211112212111111111111111111", "positions_angstrom": [[3.604, 7.558, 13.205], [0.168, 7.933, 11.717], [9.562, 9.841, 6.363], [0.585, 5.582, 10.651], [8.583, 8.67, 5.755], [1.562, 4.19, 13.231], [1.6, 10.449, 12.639], [3.155, 3.699, 7.918], [9.185, 4.072, 5.659], [4.153, 5.38, 11.262], [2.037, 0.046, 9.984], [4.597, 8.718, 12.655], [8.124, 7.305, 9.24], [2.905, 9.26, 7.651], [4.075, 8.927, 10.0], [6.194, 3.571, 9.91], [2.623, 9.177, 9.265], [1.441, 1.63, 7.354], [7.373, 2.01, 5.838], [2.531, 6.176, 7.368], [7.741, 3.559, 6.29], [5.068, 5.57, 7.648], [2.299, 7.861, 5.428], [6.284, 1.317, 8.11], [0.59, 7.892, 13.262], [1.192, 2.976, 9.603], [9.731, 7.376, 9.206], [6.529, 9.021, 15.694], [8.689, 10.357, 11.643], [8.574, 0.166, 7.38], [7.559, 9.172, 11.665], [7.752, 3.458, 7.945], [4.717, 9.642, 11.292], [7.002, 2.498, 8.988], [6.922, 4.934, 10.487], [8.378, 1.505, 11.458], [7.122, 0.737, 6.853], [2.515, 6.272, 5.751], [0.587, 4.054, 7.374], [3.985, 0.525, 11.627], [7.217, 2.108, 12.421], [3.545, 5.428, 9.789], [2.121, 0.061, 5.45], [1.067, 1.28, 5.785], [2.853, 3.254, 12.972], [4.037, 5.784, 5.274], [10.129, 0.573, 5.451], [1.703, 7.906, 9.622], [3.575, 5.255, 8.203], [0.416, 9.106, 6.875], [9.821, 2.086, 11.88], [7.108, 8.424, 6.454], [2.46, 4.787, 15.76], [5.492, 5.781, 6.088], [1.964, 9.177, 6.325], [5.727, 5.761, 11.242], [6.263, 9.986, 11.128], [1.657, 3.068, 8.09], [7.347, 8.009, 8.014], [2.37, 0.69, 11.461], [7.556, 5.802, 9.296], [6.373, 9.893, 6.295], [3.324, 6.512, 12.052], [2.196, 2.288, 11.792], [0.442, 7.12, 10.285], [0.985, 2.749, 5.076], [1.237, 5.369, 5.203], [8.075, 1.746, 9.909], [6.233, 7.219, 5.822], [6.572, 4.59, 5.762], [0.334, 4.105, 5.773], [7.763, 7.96, 10.672], [9.109, 8.719, 17.281], [2.316, 8.373, 20.942], [0.553, 3.44, 22.757], [4.064, 7.26, 21.229], [5.81, 5.853, 20.743], [2.541, 3.035, 17.869], [4.143, 1.724, 19.214], [7.569, 0.633, 22.694], [5.931, 1.096, 18.574], [4.06, 3.444, 22.756], [0.559, 0.631, 22.7], [4.058, 2.009, 21.231], [10.35, 3.474, 16.532], [0.564, 7.257, 21.236], [9.508, 3.089, 18.347], [7.556, 3.442, 22.753], [7.5, 3.042, 15.35], [7.08, 5.443, 14.399], [0.568, 7.307, 19.128], [8.065, 4.638, 11.583], [9.307, 4.592, 22.33], [10.113, 6.161, 16.559], [9.449, 1.99, 15.374], [2.303, 0.596, 20.745], [9.529, 6.183, 18.512], [0.613, 1.194, 14.735], [9.418, 10.403, 18.665], [2.306, 4.592, 22.33], [2.129, 8.329, 18.169], [5.808, 3.124, 20.935], [3.65, 2.657, 16.253], [4.057, 5.883, 22.697], [0.554, 2.006, 21.228], [4.071, 8.692, 22.757], [6.887, 4.654, 16.354], [0.202, 6.568, 14.082], [5.81, 4.593, 22.324], [7.564, 8.692, 22.755], [5.815, 8.376, 20.934], [7.818, 3.8, 13.388], [4.973, 4.285, 16.575], [9.308, 5.852, 20.75], [7.182, 8.327, 17.501], [8.584, 0.701, 14.225], [9.318, 9.845, 22.326], [9.318, 8.374, 20.942], [8.155, 4.606, 17.902], [0.389, 1.779, 19.134], [1.686, 8.576, 16.272], [0.569, 8.689, 22.763], [4.371, 6.978, 14.511], [2.343, 0.976, 18.509], [0.564, 4.86, 15.126], [7.56, 2.008, 21.224], [5.817, 9.842, 22.326], [7.756, 7.141, 19.034], [3.488, 9.683, 18.497], [5.812, 0.6, 20.743], [7.556, 5.885, 22.702], [7.564, 7.259, 21.23], [4.061, 0.633, 22.699], [2.306, 3.12, 20.945], [9.313, 0.599, 20.739], [2.301, 5.848, 20.747], [7.157, 9.968, 18.565], [7.632, 2.08, 19.085], [6.244, 6.643, 16.552], [9.639, 3.744, 14.055], [0.558, 5.881, 22.707], [2.316, 9.842, 22.331], [0.809, 9.913, 18.526], [9.307, 3.127, 20.937], [4.025, 4.039, 12.145], [10.191, 0.306, 13.078], [5.342, 1.616, 16.793], [9.2, 1.198, 17.22], [0.187, 4.576, 18.936], [7.315, 8.678, 13.181], [3.476, 2.495, 14.232], [2.155, 4.757, 18.898], [0.534, 3.69, 11.255], [10.33, 7.975, 15.849], [1.837, 10.227, 14.916], [2.193, 8.178, 13.614], [6.378, 7.363, 14.522], [3.915, 5.982, 16.35], [2.664, 0.826, 16.46], [7.01, 10.292, 14.377], [3.128, 6.503, 18.081], [10.433, 9.081, 14.161]]}, "run_times": ["melt and quench of 2 cells with the learned potential PET-MAD, 64 runs (162 atoms): 2,001 to 4,975 s each on 4 vCPUs (AMD EPYC, Intel Xeon).", "r²SCAN relaxation, 128 runs (162 atoms): 108 to 693 s each on 16 vCPUs (AMD EPYC, Intel Xeon).", "HSE06 single point, 4 runs (162 atoms): 415 to 692 s each on 16 vCPUs (AMD EPYC)."]}